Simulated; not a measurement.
{"formula": "KGaThCl6", "space_group": "P-31c", "property": "spin–orbit splittings at the band edges", "method": {"name": "r²SCAN with spin–orbit coupling", "program": "dft", "known_error": "In our tests on 11 semiconductors with no atom heavier than tellurium, r²SCAN's split-off energies were typically 5% under the measured ones (in Carrier and Wei, arXiv:cond-mat/0403409), while its gaps are usually too narrow, and its spin splittings have had only one test against measurement (Sakano et al., arXiv:1205.3005)."}, "notes": ["The bands, and so the gap, were made self-consistent with spin–orbit coupling, with no atom moved.", "The crystal has an inversion, which with time reversal keeps every level twofold, so no band's spins are split.", "The remaining notes are on the crystal's structure and ground state.", "The gap of a halide in r²SCAN+rVV10 is typically 25 to 35% too narrow, by our tests."], "values": {"r²SCAN_gap_without_the_coupling_eV": 3.91, "r²SCAN_gap_with_the_coupling_eV": 3.83, "valence_top_at": "Γ", "conduction_bottom_at": "Γ", "valence_spin_splitting_meV": 0, "valence_spin_splitting_coefficient_α_eV_Å": 0, "conduction_spin_splitting_meV": 0, "conduction_spin_splitting_coefficient_α_eV_Å": 0}, "structure": {"cell": {"a": 7.577, "c": 11.68}, "sites": [["K", "2c", "1/3", "2/3", 0.25], ["Ga", "2b", 0, 0, 0], ["Th", "2d", "2/3", "1/3", 0.25], ["Cl", "12i", 0.0409, 0.3692, 0.6215]], "relaxed_in": "r²SCAN+rVV10", "starting_structure": "a calculated one from the Alexandria database"}, "ground_state": {"method": "r²SCAN+rVV10", "program": "dft", "energy_above_hull_meV_per_atom": 123, "magnetic_order": "none"}, "notes_on_the_results": {"notes": ["Without the coupling, the conduction edge at Γ has three levels within 105 meV. With it, the second pair of levels there lies 88 meV higher than the first, and the third 161 meV higher. The closest fit to one threefold level has a split-off energy of 100 meV. That doesn't count as a value, since they may be unrelated f levels of Th.", "Without the coupling, the valence edge isn't a threefold level that lies clear of the other bands, so it gets no split-off energy."]}, "run_times": {"this_property": ["r²SCAN single point, 2 runs (18 atoms): 5 s (18 k-points) and 9 s (81 k-points) on 4 vCPUs (AMD EPYC).", "r²SCAN single point with band energies (18 atoms, 18 k-points, bands at 24 k-points): 13 s on 16 vCPUs (Intel Xeon).", "r²SCAN single point with band energies (18 atoms, 18 k-points, bands at 3 k-points): 7 s on 4 vCPUs (AMD EPYC).", "r²SCAN+SOC single point with band energies (18 atoms, 18 k-points, with a search for the band edges over many further k-points): 19 s on 16 vCPUs (Intel Xeon).", "Together these used 9.9 vCPU-minutes."]}}